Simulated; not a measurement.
{"subject": "Segregation of S to the coincidence interface of Ir(111) with N-terminated wurtzite AlN(000-1)", "series": ["Guests at the coincidence interface of Ir(111) with N-terminated wurtzite AlN(000-1), in which the guest changes", "S at the interfaces of Ir (fcc), in which the other material or the faces that meet changes"], "method": "Plane-wave PAW r²SCAN, at a cutoff of 570 eV, with no spin–orbit coupling, zero-point energy or entropy. The periodic cell has 141 sites and one guest for every 0.77 nm² of the interface, 9.4 Å from its images. Its size is fixed, and its second interface, whose atoms are held, is 13.2 Å away across the Ir. The learned potential PET-MAD proposed forms at the interface from 48 starts. r²SCAN relaxed 7 of those forms, mostly the likeliest to be lowest. The perfect crystal, in a cell of 108 sites, was searched likewise. The starts had the guest both on sites and in holes, and an atom that it replaces goes to the perfect crystal. A guest beside a vacancy wasn't tried, and a large one may lie lower there. Nor was it tried on the sites of the AlN or inside that, where it may lie lower. Relaxations ran to 0.015 eV/Å, looser than the program's default, on 6 k-points with a Gaussian smearing of 0.25 eV. Each energy is a single point on 31 k-points, at a smearing of 0.15 eV, with a search for lower electronic states, extrapolated to no smearing. In those the program solves a few k-points and interpolates to the rest, which isn't its default, and the search's trials take a coarser mesh. The other cells' meshes are about as dense. The other methods are such single points on r²SCAN's lowest structures, scaled to their own volume of Ir: PBEsol (480 eV, lengths × 0.9959) and RPBE (480 eV, lengths × 1.011). Neighbours are an element's atoms up to 1.25 times as far as its nearest. A segregation energy is a form's energy less that of the guest's lowest form in the perfect crystal, so a negative one means that the interface binds it. Whether the guest would dissolve or precipitate isn't tested.", "known_errors": "In our tests on 6 cases at interfaces, twice the area moved the lowest segregation energy by 0.04 eV on average (8% of the mean size, and at most 0.11 eV), and the change in the work of separation by 0.07 eV on average (8% of the mean size, and at most 0.18 eV). Harder searches on other potentials found a form over 0.05 eV lower, in the bulk or at the interface, in none of 20 random cases, and on the faces in 4 of 20. None of those tests had a compound wire or SiO2. ", "lab_check": "Too few measurements could be compared to pass or fail our segregation energies at interfaces. Against the only one, a loosely measured enthalpy at Al's interface with Al₂O₃, r²SCAN bound the guest too weakly, by 57% of the measured size.", "clean_interface": {"method": "r²SCAN", "surface_cells_of_wire_and_partner": [4, 3], "angle_between_their_shortest_lattice_vectors_deg": 30.0, "wire_strain_percent": 0, "partner_principal_strains_percent": [1.0, 1.0], "wire_thickness_A": 13.2, "partner_thickness_A": 10.2, "wire_atoms_in_a_full_layer": 12, "wire_atoms_added_at_the_interface": -3, "wires_outer_layers": [{"atoms": 9, "spacing_from_the_partners_first_layer_A": 2.0}], "pairs_across_the_interface": {"Ir-Al": {"shortest_A": 3.0, "within_3.14_A": {"pairs_per_nm2": 23.4, "mean_A": 3.01}}, "Ir-N": {"shortest_A": 2.09, "within_2.54_A": {"pairs_per_nm2": 11.7, "mean_A": 2.09}}}, "work_of_separation_J_m2": 4.18, "parted_face": "The faces keep the interface's own arrangement or number of atoms, so they aren't both perfect.", "work_of_adhesion_against_a_perfect_face_J_m2": 3.05, "work_of_parting_one_layer_within_the_wire_J_m2": 5.05, "found_by": "learned potentials' searches over translations and the number of the wire's atoms, with the lowest forms relaxed in r²SCAN. The orientation and termination were chosen, and the interface was kept sharp."}, "in_the_perfect_crystal": [{"form": "in place of Ir", "r²SCAN": {"site_without_the_guest": {"neighbours": "12 Ir at a mean 2.72 Å", "Voronoi_volume_A3": 14.2}, "guest_off_that_site_A": 0.62, "guest_to_neighbours_A": {"Ir": [2.34, 2.34, 2.34, 2.35, 2.83, 2.83, 2.83, 2.83]}, "guest_Voronoi_volume_A3": 14.2, "largest_move_of_the_host_A": 0.05, "guest_Bader_charge_e": -0.19}}], "at_the_interface": [{"form": "near a site of Ir, whose atom it has pushed into a hole, 1.3 Å from the plane", "such_places_per_nm2": 11.72, "r²SCAN": {"site_without_the_guest": {"neighbours": "1 N at a mean 2.09 Å and 7 Ir at a mean 2.71 Å", "Voronoi_volume_A3": 15.9}, "guest_off_that_site_A": 0.94, "guest_to_neighbours_A": {"Ir": [2.26, 2.31, 2.33, 2.37, 2.56], "N": [2.9, 2.99, 3.01]}, "guest_Voronoi_volume_A3": 14.6, "largest_move_of_the_host_but_for_the_pushed_atom_A": 0.2, "guest_Bader_charge_e": -0.24, "segregation_energy_eV": -2.43}}, {"form": "interstitial, 1.4 Å from the plane", "such_places_per_nm2": 3.91, "r²SCAN": {"nearest_site_of_the_clean_cell_A": 2.31, "guest_to_neighbours_A": {"Ir": [2.38, 2.38, 2.38, 2.48, 2.48, 2.48], "Al": [2.94], "N": [3.1, 3.1, 3.1]}, "guest_Voronoi_volume_A3": 13.7, "largest_move_of_the_host_A": 0.08, "guest_Bader_charge_e": -0.22, "segregation_energy_eV": -2.4}}, {"form": "interstitial, 1.2 Å from the plane", "such_places_per_nm2": 11.72, "r²SCAN": {"nearest_site_of_the_clean_cell_A": 2.18, "guest_to_neighbours_A": {"Ir": [2.25, 2.3, 2.34, 2.36, 2.6], "Al": [2.8], "N": [2.82, 2.85, 3.36]}, "guest_Voronoi_volume_A3": 13.8, "largest_move_of_the_host_A": 0.12, "guest_Bader_charge_e": -0.19, "segregation_energy_eV": -2.36}}, {"form": "in place of Ir, 1.0 Å from the plane (the roomiest site)", "such_places_per_nm2": 11.72, "r²SCAN": {"site_without_the_guest": {"neighbours": "1 N at a mean 2.09 Å and 7 Ir at a mean 2.71 Å", "Voronoi_volume_A3": 15.9}, "guest_off_that_site_A": 0.6, "guest_to_neighbours_A": {"Ir": [2.3, 2.3, 2.39, 2.78], "N": [2.33], "Al": [2.85, 3.36]}, "guest_Voronoi_volume_A3": 16.4, "largest_move_of_the_host_A": 0.16, "guest_Bader_charge_e": -0.15, "segregation_energy_eV": -1.98}}, {"form": "off its site, 1.6 Å from the plane, with one Ir site left empty 1.7 Å away", "such_places_per_nm2": 11.72, "r²SCAN": {"site_without_the_guest": {"neighbours": "11 Ir at a mean 2.71 Å", "Voronoi_volume_A3": 15.0}, "guest_off_that_site_A": 1.74, "guest_to_neighbours_A": {"Ir": [2.23, 2.24, 2.34, 2.34], "N": [3.07, 3.17, 3.77, 3.81]}, "guest_Voronoi_volume_A3": 16.2, "largest_move_of_the_host_A": 0.09, "guest_Bader_charge_e": -0.19, "segregation_energy_eV": -1.6}}, {"form": "interstitial, 1.4 Å from the plane", "such_places_per_nm2": 11.72, "r²SCAN": {"nearest_site_of_the_clean_cell_A": 1.41, "guest_to_neighbours_A": {"Ir": [2.17, 2.2, 2.2, 2.23, 2.64, 2.66], "N": [2.9, 3.13, 3.16], "Al": [2.96]}, "guest_Voronoi_volume_A3": 13.6, "largest_move_of_the_host_A": 1.16, "guest_Bader_charge_e": -0.28, "segregation_energy_eV": -1.23}}], "lowest_form": {"segregation_energy_eV": {"r²SCAN": -2.43, "RPBE": -2.12}, "agreement": "The methods agree on the sign. In r²SCAN and RPBE the interface binds the guest. They span 0.31 eV, or 13% of the largest."}, "cohesion": {"method": "The cell is parted between its two materials by 13 Å of vacuum, with a dipole correction, and relaxed. The change in the work of separation is the guest's energy on the faces less that in its lowest form at the interface (Rice and Wang's measure), so a positive one strengthens it and a negative one embrittles it. This is ideal brittle parting, with no plasticity, and it matters only as far as the guest gathers there. r²SCAN relaxed 6 forms on the faces, all but one from the potential. The two materials stay joined at the cell's second interface.", "lab_check": "This sort missed its lab check, of the sign of a guest's effect on adhesion. With the guest in the lowest form that counted on either face, r²SCAN (in some cases r²SCAN+rVV10) had the right sign in 12 of 13 cases where it lowers a measured adhesion, and in 6 of 11 where it raises one (3 of 11 before we found values on oxides' faces unsound, and stopped counting them). With the guest kept on the wire's face those were 9 of 13 and 9 of 11. Most of the measurements are loose, and a bare face can be far more reactive than a real one.", "doubts": ["Some of these results are doubtful; see the notes after them."], "with_the_guest_on_the_face_of_the_wire": {"form": "added, 1.6 Å beyond the outermost plane of the face of Ir", "r²SCAN": {"guest_to_neighbours_A": {"Ir": [2.28, 2.28, 2.28]}, "largest_move_of_the_host_A": 0.18, "guest_Bader_charge_e": -0.34, "change_in_work_function_eV": 0.04, "segregation_energy_eV": -5.83}, "change_in_work_of_separation_eV_per_guest": {"r²SCAN": -3.4, "RPBE": -3.32}, "at_this_coverage": {"r²SCAN": {"J_m2": -0.71, "percent_of_the_clean_work": -17.0}}, "agreement": "The methods agree on the sign. In r²SCAN and RPBE it lowers the work of separation of the interface. They span 0.08 eV, or 2% of the largest."}, "with_the_guest_on_the_face_of_the_other_material": {"form": "added, 1.0 Å beyond the outermost plane of the face of AlN", "r²SCAN": {"guest_to_neighbours_A": {"N": [1.69, 1.73, 1.73]}, "largest_move_of_the_host_A": 0.47, "guest_Bader_charge_e": 1.44, "change_in_work_function_eV": 0.34, "segregation_energy_eV": -3.45}, "change_in_work_of_separation_eV_per_guest": {"r²SCAN": -1.02, "RPBE": -1.67}, "at_this_coverage": {"r²SCAN": {"J_m2": -0.21, "percent_of_the_clean_work": -5.1}}, "agreement": "The methods agree on the sign. In r²SCAN and RPBE it lowers the work of this parting, which isn't the easiest. They span 0.65 eV, or 39% of the largest."}, "notes_on_the_results": {"doubts": ["In r²SCAN, PBEsol and RPBE, on the faces, the cell without the guest is magnetic, and the guest can change its moments.", "So its faces are metastable, and the value of a guest that disturbs them is unsure by up to about 1.0 eV."]}}, "structure": {"about": "The lowest form at the interface, relaxed in r²SCAN, in Å, from the guest outwards. The interface is normal to z.", "cell": [[8.156, 4.709, 0.0], [-8.156, 4.709, 0.0], [0.0, 0.0, 23.453]], "atoms": "S 0.00 0.00 0.00; Ir 1.07 0.26 -1.97; Ir -1.20 -1.95 0.32; Ir -1.40 1.84 0.27; Ir 2.34 -0.33 0.26; Ir -1.67 0.28 -1.92; N -0.83 -1.46 2.37; Ir -0.22 -2.18 -2.01; N -0.82 1.73 2.29; N 1.95 0.12 2.29; Ir -3.21 -0.31 0.29; Ir 1.35 -2.96 0.28; Ir -0.25 2.64 -1.91; Al -1.69 0.15 2.84; Al 1.00 -1.42 2.82; Al 1.04 1.74 2.73; Ir 2.47 -2.09 -1.87; Ir -2.92 -2.09 -1.85; Ir 2.48 2.58 -1.90; N -3.49 0.16 2.28; N 1.91 -2.97 2.28; Ir 3.82 0.24 -1.85; Ir -0.27 1.03 -4.13; Ir -3.00 2.57 -1.89; Al -1.72 -3.03 2.83; N 1.96 3.35 2.27; Ir 1.10 -1.33 -4.16; Ir 4.12 1.81 0.30; Ir -1.64 -1.32 -4.12; Al -1.69 3.29 2.84; Al 3.73 0.16 2.86; Ir -4.40 0.28 -1.89; Ir 2.45 1.03 -4.13; N 1.03 -1.39 4.72; N -1.68 0.17 4.73; Ir 4.99 -0.81 0.27; N 1.04 1.75 4.66; Ir -3.00 1.03 -4.12; N 4.68 -1.36 2.27; Al -4.41 -1.39 2.83; Ir 1.09 3.37 -4.12; N 4.60 1.73 2.34; Al -4.40 1.76 2.74; Al -0.78 -1.41 5.28; Ir -0.27 -3.69 -4.13; Ir -1.64 3.38 -4.11; Al -0.77 1.75 5.28; Al 1.93 0.18 5.28; Ir 3.79 -1.33 -4.11; N -1.70 -2.99 4.74; Ir -5.87 -0.79 0.27; N -1.68 3.31 4.73; N 3.75 0.17 4.75; Ir -4.36 -1.33 -4.12; Al -3.50 0.19 5.28; Ir -0.27 -0.54 -6.33; Al 1.95 -2.95 5.28; Al 1.95 3.31 5.29; N -4.40 -1.39 4.73; N -4.40 1.75 4.67; Ir 5.16 1.03 -4.11; Ir 1.08 1.81 -6.35; Ir 6.48 0.24 -1.89; Ir -1.65 1.81 -6.33; Ir 2.46 -0.56 -6.35; Ir -3.00 -0.57 -6.33; Ir 1.07 -2.90 -6.34; Ir -5.71 1.02 -4.11; Ir -1.64 -2.91 -6.36; Al 4.67 -1.40 5.29; Al 4.65 1.75 5.30; Ir -7.07 0.22 -1.87; N -0.76 -1.38 7.18; N -0.76 1.77 7.17; N 1.94 0.19 7.17; Ir -0.28 4.15 -6.31; Ir 3.79 1.81 -6.33; Al -7.12 0.17 2.86; Ir 7.70 -0.25 0.30; N 7.40 0.12 2.33; Ir -4.36 1.80 -6.34; Al -1.67 0.19 7.73; Al 1.05 -1.37 7.77; N -3.49 0.19 7.18; N 1.96 -2.93 7.18; Al 1.05 1.76 7.75; N 1.96 3.33 7.18; Ir 5.17 -0.54 -6.32; Al -1.67 -2.95 7.74; Ir -5.71 -0.54 -6.33; N -7.12 0.18 4.75; Al 3.77 0.19 7.73; Ir 1.08 0.22 -8.54; Al -1.67 3.33 7.77; N 4.68 -1.38 7.18; Ir -1.65 0.23 -8.53; N 4.67 1.77 7.19; Ir -0.29 -2.12 -8.55; Ir -0.30 2.57 -8.54; Al -4.39 -1.37 7.77; Al -4.39 1.77 7.75; Al 7.38 0.16 5.30; Ir 2.42 -2.14 -8.55; Ir 2.43 2.59 -8.55; Ir -3.02 -2.14 -8.54; Ir 3.79 0.23 -8.53; Ir -3.01 2.59 -8.54; Ir -4.35 0.22 -8.55; N -1.65 0.21 9.61; N 1.07 1.78 9.62; N 1.07 -1.36 9.71; N -1.65 -2.92 9.62; N 7.39 0.18 7.19; N 3.78 0.21 9.61; Al -0.78 -1.35 10.26; N -1.65 3.35 9.71; Al -0.73 1.75 10.26; Al 1.99 0.24 10.26; Al -7.10 0.20 7.73; N -4.37 1.78 9.62; N -4.37 -1.36 9.71; Ir 6.52 0.21 -8.54; Ir -0.31 1.01 -10.74; Al -3.45 0.24 10.26; Al 1.99 -2.95 10.26; Ir 1.07 -1.36 -10.75; Ir -1.64 -1.35 -10.74; Al 1.94 3.35 10.26; Ir 2.42 0.98 -10.74; Ir -7.08 0.22 -8.53; Ir -3.02 0.98 -10.74; Ir 1.08 3.36 -10.74; Al 4.66 -1.35 10.26; Ir -0.30 -3.73 -10.74; Ir -1.65 3.35 -10.75; Al 4.71 1.75 10.26; Ir 3.80 -1.35 -10.74; Ir -4.37 -1.36 -10.75; Ir 5.13 1.01 -10.74; N -7.09 0.21 9.61; Ir -5.74 1.01 -10.74; Al 7.43 0.24 10.26"}, "notes_on_the_results": {"doubts": ["In PBEsol, at the interface, there's no value. Another form or spin state lies over 0.05 eV below r²SCAN's lowest there, in that method."]}, "run_times": ["relaxations with the learned potential PET-MAD, which propose the guest's sites, 3 runs (108 to 141 atoms): 92 to 353 s each on 16 vCPUs (AMD EPYC, Intel Xeon).", "r²SCAN relaxation, 14 runs (108 to 142 atoms): 135 to 2,614 s each on 8 vCPUs (AMD EPYC, Intel Xeon).", "r²SCAN single point, with a search for lower electronic states, in the DFT code, 2 runs (108 to 141 atoms): 302 to 981 s each on 16 vCPUs (AMD EPYC).", "r²SCAN single point, with a search for lower electronic states, in the DFT code, 11 runs (108 to 142 atoms): 45 to 155 s each on one H100.", "PBEsol stresses of the perfect crystal, for its lattice, in the DFT code (1 atoms): 5 s on 16 vCPUs (AMD EPYC).", "PBEsol single point, with a search for lower electronic states, in the DFT code, 2 runs (108 to 141 atoms): 154 to 329 s each on 16 vCPUs (AMD EPYC, Intel Xeon).", "PBEsol single point, with a search for lower electronic states, in the DFT code, 2 runs (108 to 141 atoms): 21 to 81 s each on one H200.", "RPBE stresses of the perfect crystal, for its lattice, in the DFT code (1 atoms): 5 s on 16 vCPUs (AMD EPYC).", "RPBE single point, with a search for lower electronic states, in the DFT code, 2 runs (108 to 141 atoms): 244 to 339 s each on 16 vCPUs (AMD EPYC, Intel Xeon).", "RPBE single point, with a search for lower electronic states, in the DFT code, 2 runs (108 to 141 atoms): 22 to 77 s each on one H200.", "PBEsol single point, with a search for lower electronic states, in the DFT code, 5 runs (141 to 142 atoms): 25 to 113 s each on one H100.", "RPBE single point, with a search for lower electronic states, in the DFT code, 5 runs (141 to 142 atoms): 38 to 91 s each on one H100.", "r²SCAN relaxation, 2 runs (140 to 141 atoms): 1,514 to 2,160 s each on 16 vCPUs (Intel Xeon).", "r²SCAN relaxation, 9 runs (141 to 142 atoms): 43 to 138 s each on one H100.", "r²SCAN single point, with a search for lower electronic states, in the DFT code (141 atoms): 128 s on one H200."]}